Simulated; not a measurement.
{"conductor": "TaN (WC type)", "boundary": "(32-53) twin boundary", "disorientation_deg": 77, "series": ["The resistance of grain boundaries in TaN (WC type): twins by 180° about the boundary's normal", "The resistance of the (32-53) twin boundary in WC type conductors"], "method": "Landauer transmission at zero bias between two semi-infinite perfect crystals, from plane-wave PAW DFT in our DFT code, in r²SCAN, PBEsol and LAK (the meta-GGA of Lebeda, Aschebrock and Kümmel), all on one structure. The junction's potential comes from a slab of 276 atoms, with about 25 Å or more of each crystal, k-points that span 57 Å or more, Fermi–Dirac occupations at 300 K and no search for lower electronic states. Each crystal's potential comes from a bulk run of its own. The plane waves fade out smoothly around 510 eV in r²SCAN, 480 eV in PBEsol and 570 eV in LAK. The conductance per area, G, is averaged over the electrons' energies at 300 K, with the atoms at rest, and is summed over 906 inequivalent k-points in r²SCAN, which the program refined. With G₁ and G₂ the perfect crystals' ballistic conductances, the specific resistance is 1/G − (1/G₁ + 1/G₂)/2, a formula that takes the arriving electrons' directions to be randomised. 1 fΩ m² is 10⁻¹⁵ Ω m². In r²SCAN, PBEsol and LAK we left out the program's second self-consistent run, at 300 K and on refined k-points.", "structure_found_by": "The clean boundary is flat, ordered and at 0 K. 4,330 trials on interatomic potentials, ranked by the learned potential PET-MAD, proposed its forms, at the crystal's own composition. r²SCAN relaxed the best in a periodic bicrystal, whose boundaries are about 14 Å apart, and this is the lowest that ended soundly, or the simplest that ties with it. It was then set between two perfect crystals at r²SCAN's lattice, which were held at the offset of that bicrystal's grains, and r²SCAN relaxed the 20 Å between them again, in a slab with about 7 Å or more of each.", "tests": "On 15 ordered grain boundaries in 11 conductors, 25 Å of each crystal in the slab changed the resistance by at most 0.5%. Relaxing a region about 10 Å thicker around each of those boundaries changed its resistance by at most 2%. As a second code, SIESTA with TBtrans repeated 200 of our smaller ordered boundaries in PBEsol, on the same structures and by the same formula. Of those, 95 had a guest, and 183 were drawn at random. It gave no result on 2 more. Our DFT code's whole resistance differed from SIESTA's by a median 1.3%, and by at most 20%.", "lab_check": "We found no usable measurement of the resistance of a boundary or fault in such a compound. On elemental metals' clean boundaries this method missed its lab check, as in earlier studies, since real polycrystals resisted up to several times as much.", "doubts": ["Some of these results are doubtful; see the notes after them."], "results": {"r²SCAN": {"specific_resistance_fOhm_m2": 44.9, "conductance_per_fOhm_m2": 0.01319, "perfect_crystal's_ballistic_conductance_per_fOhm_m2": 0.0323, "percent_of_channels_reflected": 59.1, "program's_estimate_of_the_k_sum's_error_in_the_conductance_percent": 1.0}, "PBEsol": {"specific_resistance_fOhm_m2": 43.2, "conductance_per_fOhm_m2": 0.01499, "perfect_crystal's_ballistic_conductance_per_fOhm_m2": 0.0425, "percent_of_channels_reflected": 64.7, "program's_estimate_of_the_k_sum's_error_in_the_conductance_percent": 0.9}, "LAK": {"specific_resistance_fOhm_m2": 41.0, "conductance_per_fOhm_m2": 0.01271, "perfect_crystal's_ballistic_conductance_per_fOhm_m2": 0.0265, "percent_of_channels_reflected": 52.1, "program's_estimate_of_the_k_sum's_error_in_the_conductance_percent": 1.0}, "PBEsol+SOC": {"no_result": "It ran out of memory."}}, "range_across_methods_as_percent_of_their_mean": 9.0, "resistivity_that_one_such_boundary_across_a_line_every_10_nm_would_add_uOhm_cm": {"r²SCAN": 449, "PBEsol": 432, "LAK": 410}, "copper_calculated_likewise": {"boundary": "Σ5 (210)[001] symmetric tilt boundary", "specific_resistance_fOhm_m2": {"r²SCAN": 0.142, "PBEsol": 0.14, "LAK": 0.146}, "this_boundary's_over_that": {"r²SCAN": 320, "PBEsol": 310, "LAK": 280}}, "the_boundary": {"about": "In r²SCAN, for the clean boundary in the periodic bicrystal. A bond joins unlike atoms within 2.78 Å. An atom is disturbed if its neighbours lie, as a root mean square, over a tenth of the shortest bond from their places in either grain.", "lattice_constants_A": [2.937, 2.937, 2.885], "energy_J_m2": 3.325, "excess_volume_A3_per_A2": 0.63, "repeat's_area_A2": 43.2, "the_boundary's_plane_is": "no mirror or glide plane", "disturbed_atoms_per_nm2": 53.3, "net_bonds_missing_per_nm2": 20.8, "shortest_distances_A": {"bicrystal": {"N–N": 2.72, "N–Ta": 1.96, "Ta–Ta": 2.7}, "bulk": {"N–N": 2.88, "N–Ta": 2.23, "Ta–Ta": 2.88}}}, "its_electrons": {"method": "r²SCAN", "percent_reflected_at_0.15_eV_below_the_Fermi_level_at_it_and_0.15_eV_above": [52, 59, 74], "least_and_most_Bader_charge_e": {"between_the_crystals": {"Ta": [1.37, 1.89], "N": [-1.73, -1.61]}, "in_the_lower_crystal": {"Ta": 1.66, "N": -1.66}}}, "structure": {"repeat_in_the_plane_A": [[4.1164, 0.0, 0.0], [0.901, 10.492, 0.0]], "lower_crystal": {"fills_the_heights_below_A": 3.698, "vectors_A": [[4.1164, 0.0, 0.0], [0.901, 10.492, 0.0], [-0.9742, -3.9682, 0.4988]], "atoms_A": [["Ta", 2.709, 6.796, 6.899], ["N", 2.746, 5.999, 8.977]]}, "atoms_between_A": [["Ta", 2.636, 9.623, 3.907], ["N", 0.651, 3.713, 3.989], ["Ta", 1.662, 5.653, 4.404], ["N", 4.694, 10.24, 4.488], ["Ta", 0.688, 1.685, 4.908], ["N", 3.722, 6.27, 4.984], ["Ta", 4.732, 8.212, 5.402], ["N", 2.746, 2.302, 5.488], ["Ta", 3.757, 4.239, 5.903], ["N", 2.673, 8.828, 5.982], ["Ta", 2.782, 0.275, 6.406], ["N", 1.701, 4.856, 6.479], ["Ta", 2.711, 6.801, 6.893], ["N", 0.725, 0.89, 6.989], ["Ta", 1.733, 2.825, 7.407], ["N", 0.654, 7.42, 7.473], ["Ta", 1.661, 9.357, 7.901], ["N", 3.8, 3.447, 7.978], ["Ta", 0.693, 5.39, 8.386], ["N", 3.716, 9.977, 8.481], ["Ta", 3.831, 1.401, 8.919], ["N", 2.755, 6.014, 8.962], ["Ta", 3.762, 7.947, 9.386], ["N", 1.767, 2.034, 9.506], ["Ta", 2.792, 3.997, 9.89], ["N", 1.684, 8.566, 9.977], ["Ta", 1.799, -0.008, 10.438], ["N", 0.741, 4.612, 10.45], ["Ta", 1.761, 6.559, 10.873], ["N", 3.891, 0.6, 10.921], ["N", 3.835, 7.166, 11.416], ["Ta", 0.721, 2.545, 11.414], ["N", 2.904, 3.349, 11.854], ["Ta", 4.726, 9.085, 11.915], ["Ta", 3.918, 5.189, 12.399], ["N", 2.686, 9.461, 12.407], ["N", 1.871, 5.779, 12.895], ["Ta", 1.634, 0.623, 13.561], ["Ta", 2.492, 7.612, 13.563], ["Ta", 1.943, 3.684, 13.666], ["N", 3.731, 0.13, 14.034], ["N", 4.226, 4.081, 14.499], ["Ta", 3.529, 1.987, 15.047], ["N", 1.393, 7.864, 15.161], ["Ta", 4.387, 5.97, 15.463], ["N", 1.48, 1.348, 15.619], ["Ta", 1.261, 9.866, 15.962], ["N", 2.371, 5.399, 16.141], ["Ta", 1.35, 3.433, 16.511], ["N", 3.335, 9.371, 16.672], ["Ta", 2.326, 7.405, 16.973], ["N", 3.414, 2.809, 17.096], ["Ta", 2.392, 0.85, 17.502], ["N", 4.373, 6.78, 17.551], ["Ta", 3.359, 4.853, 17.981], ["N", 0.329, 0.241, 18.07], ["Ta", 4.33, 8.811, 18.492], ["N", 1.308, 4.23, 18.588], ["Ta", 0.296, 2.282, 18.992], ["N", 2.281, 8.188, 19.087], ["Ta", 1.264, 6.254, 19.492], ["N", 2.354, 1.668, 19.579], ["Ta", 2.236, 10.215, 19.996], ["N", 3.323, 5.639, 20.074], ["Ta", 2.311, 3.698, 20.49], ["N", 4.296, 9.604, 20.581], ["Ta", 3.284, 7.665, 20.989], ["N", 4.37, 3.081, 21.072], ["Ta", 3.358, 1.141, 21.488], ["N", 1.225, 7.047, 21.574], ["Ta", 4.332, 5.11, 21.986], ["N", 1.298, 0.524, 22.074], ["Ta", 1.189, 9.078, 22.488], ["N", 2.274, 4.493, 22.572], ["Ta", 1.261, 2.553, 22.986], ["N", 3.248, 8.461, 23.073]], "upper_crystal": {"fills_the_heights_above_A": 23.279, "vectors_A": [[-4.1164, 0.0, 0.0], [-0.901, -10.492, 0.0], [0.9742, 3.9682, 0.4988]], "atoms_A": [["Ta", 2.308, 3.696, 20.494], ["N", 2.272, 4.493, 22.572]]}}, "notes_on_the_results": {"doubts": ["Few or none of the search's random starts led straight to this form, so a lower one may well exist.", "In r²SCAN, PBEsol and LAK: a crystal has few channels. "]}, "run_times": ["r²SCAN relaxation between two leads, in our DFT code (132 atoms): 36 s on one H100.", "r²SCAN transmission in our DFT code (276 atoms): 667 s on one H100.", "PBEsol transmission in our DFT code (276 atoms): 670 s on one H100.", "LAK transmission in our DFT code (276 atoms): 805 s on one H100.", "transmission in our DFT code, with no result as it ran out of memory, 3 runs: 5 to 6 s each on one H100.", "PBEsol+SOC transmission in our DFT code, in which at least one calculation stopped for want of memory, 3 runs: 3 to 7 s each on 32 vCPUs (AMD EPYC, Intel Xeon)."]}